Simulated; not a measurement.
{"material": "PbGeO₃/CaZr₀.₂₅Ti₀.₇₅O₃ on CaZr₀.₂₅Ti₀.₇₅O₃(001)", "family": "junctions of perovskite oxides", "design": {"substrate": "CaZr0.25Ti0.75O3", "face": "001", "first": "PbGeO3", "second": "CaZr0.25Ti0.75O3"}, "method": "PAW at 520 eV. Each layer is relaxed in r²SCAN as a strained bulk crystal. Its band edges are those of a dielectric-dependent hybrid, which is PBE0 with its share of exact exchange set once to the inverse of the layer's electronic permittivity in r²SCAN. r²SCAN adds the shifts from a finer k-mesh and from spin–orbit coupling. The potentials at the atoms of an r²SCAN superlattice line up the two layers, whose middles are held while the interfaces relax, and the barriers are the mean of its two interfaces'.", "check_against_measurements": {"summary": "The barrier for holes was compared with five measured junctions (Schafranek et al., 2011; Treske et al., 2015; Baniecki et al., 2017; Kim et al., 2019; Hoffmann et al., 2026), which are too few for a verdict. Two of the five are photoemission values that their authors think 0.3 and 0.4 eV too small, and two more junctions were left out since laboratories disagree. Its mean error was 0.58 eV in a value, more than the measured values' mean size of 0.34 eV, and 0.43 eV in a change between two junctions, which beats predicting no change (0.73 eV) only through one of the five. Two barriers calculated as 1.1 eV were measured as 0.16 and 0.30 eV, and one calculated as −0.54 eV as 0.15 eV. HSE06, which hadn't been chosen beforehand, did better on the same five, with 0.37 eV in a value and 0.16 eV in a change. The barrier for electrons did worse than predicting no change, with a mean error of 1.2 eV on six junctions, whose values were derived from valence offsets and gaps, or from tunnelling fits that their authors call underestimates (Kim et al., 2017 and 2019; Cho et al., 2021). Alloys and the gaps are unchecked.", "properties": {"barrier for holes": {"bar": "missed, with too few cases, an error in a change of 0.43 eV, against a bar of 0.35 and 0.73 for predicting no change, and an error in a value of 0.58 eV, against a bar of 0.17", "least_change_taken_as_resolved": "0.75 eV"}}, "failed": {"barrier for electrons": "an error in a change of 0.83 eV, against a bar of 0.13 and 0.27 for predicting no change"}}, "no_result": "A layer has next to no gap in r²SCAN, so it has no permittivity to set the hybrid by.", "run_times": ["r²SCAN relaxation of a strained layer in the DFT code, 4 runs (20 atoms): 29 to 65 s each on 16 vCPUs (AMD EPYC).", "r²SCAN bands and permittivity of a strained layer in the DFT code, with no result: 13 s on 16 vCPUs (AMD EPYC).", "r²SCAN bands and permittivity of a strained layer in the DFT code (20 atoms): 113 s on 16 vCPUs (AMD EPYC).", "r²SCAN relaxation of the superlattice (120 atoms): 572 s on 16 vCPUs (Intel Xeon)."]}